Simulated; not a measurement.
{"formula": "Pd5HgSe", "space_group": "P4/mmm", "property": "optical response and colour of a metal", "method": {"name": "r²SCAN", "program": "dft", "known_error": "In our tests on 21 metals, its reflectance near 633 nm missed the measured one by 4 percentage points in the median, but by 19 to 28 in copper, TiN and AuAl₂, and in an earlier test by 38 in VN."}, "notes": ["The spectrum is that of independent particles, without local fields or spin–orbit coupling. The free electrons' damping isn't calculated, but taken as 0.1 eV. The transitions between bands are smeared by 0.1 eV, and their lifetimes, which would smooth peaks and dips, are left out.", "A reflectance is a flat surface's at normal incidence, and the colour is that of its mirror reflection in daylight. They and ε are means over polarisations. The film is free-standing and has that mean ε, and the sunlight is AM1.5G. The sphere is far smaller than the wavelength, and a value for a range is a mean over photon energy.", "The lowest plasmon is taken as the first energy at which ε₁ rises through zero with an ε₂ under 2, or under 5 if that zero is sharp."], "structure": {"cell": {"a": 4.041, "c": 7.104}, "sites": [["Pd", "1a", 0, 0, 0], ["Pd", "4i", 0, 0.5, 0.2859], ["Hg", "1c", 0.5, 0.5, 0], ["Se", "1b", 0, 0, 0.5]], "relaxed_in": "r²SCAN", "starting_structure": "a calculated one from the Materials Project"}, "values": {"unscreened_plasma_energy_of_free_electrons_eV": 2.96, "least_unscreened_plasma_energy_over_polarisations_eV": 2.87, "polarisation_of_plasmon_and_onset": "none, as they are those of the mean ε", "lowest_plasmon_eV": null, "interband_onset_eV": null, "reflectance_percent": {"450 nm": 56, "550 nm": 60, "633 nm": 62, "650 nm": 62}, "permittivity_at_633_nm": {"ε1": -6.5, "ε2": 22}, "interband_ε2": {"0.5 eV": 31, "0.75 eV": 65, "1 eV": 62, "1.25 eV": 43, "1.5 eV": 36, "2 eV": 22, "3 eV": 11, "5 eV": 5.1}, "plasmonic_quality_−ε1/ε2_at_633_nm": 0.29, "colour_CIELAB": {"L*": 82, "a*": 0, "b*": 3, "C*": 3}, "sunlight_absorbed_by_an_opaque_piece_percent": 37, "daylight_through_a_10_nm_film_percent": 23, "width_of_hyperbolic_range_eV": 0.0, "absorption_of_a_small_sphere_in_water_um2_per_um3": {"400 to 700 nm": 18, "700 to 1350 nm": 3.7}, "mean_interband_ε2_from_800_to_2500_nm": 50}, "ground_state": {"method": "r²SCAN", "program": "dft", "energy_above_hull_meV_per_atom": 0, "magnetic_order": "none"}, "notes_on_the_results": {"notes": ["The free electrons' plasma energy is 2.96 eV (2.9 across c and 3.1 along c). The mean ε₁ first rises through zero at 0.38 eV, but with an ε₂ of 40 that is too damped to count as a plasmon. The mean ε has no plasmon up to 24 eV.", "Up to 8 eV, the mean ε₂ of the transitions between bands has local peaks of 67 at 0.9 eV and 5.1 at 6.9 eV. It is already over 1 at 0.3 eV, the lowest energy that is looked at, so no onset is given.", "The absorption of a small sphere of it in water has no strong, clear peak between 0.5 and 5 eV, but rises to 85 μm² per μm³ by 5 eV. The sphere's plasmon needs ε₁ near −3.5 and a small ε₂.", "From 7.32 eV to 7.75 eV, ε₁ is negative for one polarisation and positive for another, and that is the widest of several such stretches. But to count as hyperbolic it has to be larger in size than ε₂ in both, and no such range is 0.05 eV wide. Within that stretch it comes nearest at 7.41 eV, where ε is 0.18 + 3.8i across c and −0.20 + 4.6i along c."]}, "run_times": {"this_property": ["r²SCAN single point with independent-particle optics (7 atoms, 486 k-points, 61 empty bands): 20 min on 4 vCPUs (AMD EPYC)."]}}